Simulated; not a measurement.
{"formula": "Ni4Cu3", "space_group": "I4/mmm", "property": "magnetic moments under pressure", "method": {"name": "r²SCAN, from cells of slightly less and more volume with the shape and atoms relaxed, at 0 K", "program": "dft", "known_error": "In our tests of r²SCAN on three strongly magnetic metals, the net moment's fall with pressure was within 12% of the measured one in two of them, but three times too small in YFe₂, and in 29 crystals whose d ln m/d ln V was 1 or more, another meta-GGA found no magnetic order in half, and typically differed by a factor of two in the rest."}, "notes": ["The remaining notes are on the crystal's structure and ground state.", "r²SCAN can give a metal moments that are too large, or that the real one lacks, and can choose the wrong order."], "caution": "The crystal's structure or ground state is in some doubt; see the notes after the results.", "structure": {"cell": {"a": 2.486, "c": 24.694}, "sites": [["Ni", "4e", 0, 0, 0.1403], ["Ni", "4e", 0, 0, 0.4271], ["Cu", "2a", 0, 0, 0], ["Cu", "4e", 0, 0, 0.287]], "relaxed_in": "r²SCAN", "starting_structure": "a calculated one from the Alexandria database"}, "values": {"log_moment_slope_with_log_volume": 1.15, "hydrostatic_bulk_modulus_GPa": 191}, "ground_state": {"method": "r²SCAN", "program": "dft", "energy_above_hull_meV_per_atom": 36, "magnetic_order": "antiferromagnetic", "kind_of_order_is_decided_in_this_method": false}, "notes_on_the_results": {"notes": ["With 2% less and more volume (steps of 0.02 in ln V), and the shape and atoms relaxed, in the same magnetic order, the pressure changes by +4.00 and −3.62 GPa, which is a bulk modulus of 191 GPa. Each 1% of volume changes a by 0.33% and c by 0.35%.", "The integral of the spin density's size, which is 0.46 μB per atom, changes by −2.31% when squeezed and by +2.29% when stretched, so d ln m/d ln V is 1.15.", "The remaining notes are on the crystal's structure and ground state.", "The magnetic order is undecided, since the lowest states are too close to rank with confidence."]}, "run_times": {"this_property": ["r²SCAN relaxation in a fixed cell, 7 runs (14 atoms, 578 k-points, spin-polarised): from 25 s (1 step) to 99 s (3 steps) on 16 vCPUs (Intel Xeon), summing to 7.5 min."]}}